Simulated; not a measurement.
{"formula": "CsNaMoS4", "space_group": "P2_1/m", "property": "orbital make-up of the electronic states", "method": {"name": "r²SCAN+rVV10, with Löwdin's projections of the states", "program": "our DFT code", "known_error": "In our tests on 61 crystals, our DFT code and VASP agreed within 0.05 eV on a centre and 1 point on a share nine times in ten, but another choice of orbitals often changes a share by 10 to 60% of itself, and typically moves a centre by 0.1 eV, or by 0.3 for an early metal's d and 0.7 for a metal's p."}, "notes": ["Our DFT code projects the states on free atoms' orbitals, made orthogonal by Löwdin's method, and our own script averages over energy, so counts and shares are approximate.", "A shell's centre is the mean energy of the middle 80% of its filled states, over all its element's atoms, and its marks are the means around their 10% and 90% points. Its count includes its share of the bonds, so a formally empty shell has one too.", "Energies are from the valence-band top, and states are counted down to −17 eV. A shell may have gaps between its marks, so its centre is a mean and needn't be a level. Weight in a distant band can pull a mark far out, and the centre too.", "The shares of the highest filled and the lowest empty state are means over any states that are degenerate with them. Those within 0.3 eV can differ, since a flatter band nearby can outweigh that state.", "The rest of the states lies in shells that aren't named, such as most elements' outer s, or in no orbital, as between the atoms. Most metals' empty p shells aren't projected on, so their neighbours' counts and shares take in part of that weight.", "The empty d shell of Cs isn't projected on, so the other atoms' shares take in part of that weight.", "These states are calculated without spin–orbit coupling, which would split Cs 5p.", "The remaining notes are on the crystal's structure and ground state.", "The gap in r²SCAN+rVV10 is typically 20 to 30% too narrow, by our tests."], "structure": {"cell": {"a": 6.252, "b": 6.964, "c": 9.738, "beta": 110.89}, "sites": [["Cs", "2e", 0.1906, 0.25, 0.4147], ["Na", "2e", 0.2899, 0.25, 0.9696], ["Mo", "2e", 0.6846, 0.25, 0.8141], ["S", "2e", 0.8939, 0.25, 0.0465], ["S", "2e", 0.8931, 0.25, 0.6745], ["S", "4f", 0.5392, 0.4974, 0.2327]], "relaxed_in": "r²SCAN+rVV10", "starting_structure": "a calculated one from the Alexandria database"}, "values": {"filled_shells": {"Cs 5p": {"electrons_per_atom": 6.0, "centre_eV": -7.4, "lower_mark_eV": -7.5, "upper_mark_eV": -7.2}, "Mo 4d": {"electrons_per_atom": 4.9, "centre_eV": null, "lower_mark_eV": null, "upper_mark_eV": -2.5}, "S 3p": {"electrons_per_atom": 4.6, "centre_eV": -1.81, "lower_mark_eV": -3.3, "upper_mark_eV": -0.4}}, "shares_within_0.3_eV_of_the_valence_band_top_percent": {"S 3p": 98, "Mo 4d": 1, "the rest": 2}, "shares_within_0.3_eV_of_the_conduction_band_bottom_percent": {"Mo 4d": 54, "S 3p": 36, "the rest": 10}, "shares_of_the_highest_filled_state_percent": {"S 3p": 99, "the rest": 1}, "shares_of_the_lowest_empty_state_percent": {"Mo 4d": 57, "S 3p": 32, "the rest": 12}}, "ground_state": {"method": "r²SCAN+rVV10", "program": "our DFT code", "energy_above_hull_meV_per_atom": 34, "magnetic_order": "none"}, "notes_on_the_results": {"notes": ["Part of Mo 4d lies far down, among the s bands, which pull its lower mark down to −7.7 eV, and can pull its centre too, which comes out at −3.10 eV, so neither is given as a value.", "The highest energy at which Cs 5p holds most of the states is −7.27 eV, and the next band begins 3.65 eV above that."]}, "run_times": {"this_property": ["Our DFT code, r²SCAN+rVV10 single point with density of states (14 atoms, 60 k-points, 480-point k-mesh for the density of states): 52 s on 16 vCPUs (Intel Xeon)."]}}